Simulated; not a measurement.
{"formula": "CsBCl3", "space_group": "Pnnm", "property": "band gap", "method": {"name": "HSE06, without phonons or spin–orbit coupling, but for the values that name the coupling", "program": "dft"}, "notes": ["Coordinates of k are in the reciprocal axes of the conventional cell."], "values": {"band_gap_eV": 6.19, "gap_type": "indirect", "valence_top_at": "zone-boundary point k = (0.5, 0.5, 0.5)", "conduction_bottom_at": "zone-boundary point k = (0, 0.5, 0.5)", "least_direct_gap_eV": 6.27, "least_direct_gap_at": "zone-boundary point k = (0.5, 0.5, 0)", "band_gap_with_spin_orbit_eV": 6.19}, "structure": {"cell": {"a": 7.44, "b": 10.137, "c": 7.055}, "sites": [["Cs", "4g", 0.0207, 0.2441, 0], ["B", "4g", 0.4042, 0.546, 0], ["Cl", "4g", 0.4571, 0.7295, 0], ["Cl", "8h", 0.2397, 0.01, 0.2832]], "relaxed_in": "r²SCAN+rVV10", "starting_structure": "a calculated one from the Alexandria database"}, "ground_state": {"method": "r²SCAN+rVV10", "program": "dft", "energy_above_hull_meV_per_atom": 14, "band_gap_eV": 5.32, "magnetic_order": "none"}, "notes_on_the_results": {"notes": ["Spin–orbit coupling doesn't change the gap in r²SCAN on this structure, and so is taken not to change HSE06's."], "on_the_method": {"known_error": "In our tests on 19 halides to which it gave over 6 eV, HSE06 was 2 eV narrower than the measured gap on average."}}, "run_times": {"this_property": ["HSE06 single point with band energies (20 atoms, 12 k-points, bands at 6 k-points): 29 s on 16 vCPUs (Intel Xeon).", "r²SCAN single point, 2 runs (20 atoms): 19 s (24 k-points) and 29 s (72 k-points) on 4 vCPUs (Intel Xeon).", "r²SCAN single point with band energies, 2 runs (20 atoms, 24 k-points): 11 s (bands at 19 k-points) and 18 s (bands at 44 k-points) on 16 vCPUs (Intel Xeon).", "r²SCAN+SOC single point with band energies (20 atoms, 24 k-points, with a search for the band edges over many further k-points): 35 s on 16 vCPUs (Intel Xeon).", "Together these used 28 vCPU-minutes.", "Of these, the runs added for a study of the band edges with spin–orbit coupling (methods run: r²SCAN, r²SCAN+SOC) used 20 vCPU-minutes.", "A calculation may also rest on runs that weren't added for it."]}}